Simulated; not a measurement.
{"formula": "YAgOS", "space_group": "Pcca", "property": "dielectric response", "method": {"name": "r²SCAN perturbation theory, at 0 K", "program": "dft", "known_error": "In our tests against measurements, in r²SCAN, electronic permittivities over 5, in transition metals' compounds, were typically 16% too high (12 crystals)."}, "notes": ["The indices and the reflectance, at normal incidence, hold well below the gap and above the vibrations, and the polarisability is by Clausius and Mossotti's relation. A single permittivity is a mean over directions, and the single index and the reflectance follow from the mean electronic permittivity. The principal indices are listed lowest first, and the birefringence is their spread.", "Tensors have x along a and y in the plane of a and b, and a Born tensor is that of the atom at its site's listed position, with a row for each direction of the field.", "The listed frequencies are harmonic, at Γ and transverse, with each degenerate set given once, and a negative one is imaginary. Stability away from Γ wasn't calculated.", "The remaining notes are on the crystal's structure and ground state.", "r²SCAN puts Cu's and Ag's filled d levels too high, so such a compound's gap is typically 0.6 to 1.1 eV too narrow, and can close."], "caution": "Some of these results are doubtful; see the notes after them.", "structure": {"cell": {"a": 5.407, "b": 9.302, "c": 5.518}, "sites": [["Ag", "4d", 0.25, 0, 0.1329], ["Y", "4c", 0, 0.3796, 0.25], ["O", "4e", 0.25, 0.5, 0.001], ["S", "4c", 0, 0.787, 0.25]], "relaxed_in": "r²SCAN", "starting_structure": "a calculated one from the Open Quantum Materials Database"}, "values": {"static_permittivity": null, "electronic_permittivity": 6.25, "ionic_permittivity": null, "refractive_index": 2.5, "principal_refractive_indices": [2.445, 2.519, 2.536], "birefringence": 0.09, "reflectance_below_the_gap": 0.184, "electronic_polarisability_Å3_per_formula_unit": 10.5, "static_permittivity_tensor": null, "electronic_permittivity_tensor": [[6.35, 0, 0], [0, 5.98, 0], [0, 0, 6.43]], "born_charges_e": [{"site": "Ag", "mean": 0.87, "tensor": [[0.86, 0.23, 0], [0.2, 0.78, 0], [0, 0, 0.98]]}, {"site": "Y", "mean": 4.32, "tensor": [[4.34, 0, 0.03], [0, 4.26, 0], [-0.1, 0, 4.35]]}, {"site": "O", "mean": -3.0, "tensor": [[-2.87, -0.05, 0], [-0.02, -3.18, 0], [0, 0, -2.95]]}, {"site": "S", "mean": -2.19, "tensor": [[-2.33, 0, -0.21], [0, -1.87, 0], [-0.06, 0, -2.39]]}], "infrared_active_frequencies_cm-1": [-11, 22, 66, 70, 80, 114, 129, 155, 219, 230, 263, 278, 334, 355, 373, 374, 507], "permittivity_that_each_adds": null, "other_optical_frequencies_cm-1": [40, 45, 50, 68, 98, 118, 146, 150, 153, 163, 163, 165, 167, 167, 190, 241, 243, 258, 263, 290, 305, 330, 354, 362, 520, 543, 602, 613], "highest_polar_longitudinal_frequency_cm-1": 585}, "ground_state": {"method": "r²SCAN", "program": "dft", "energy_above_hull_meV_per_atom": 52, "magnetic_order": "none"}, "notes_on_the_results": {"notes": ["The static permittivity is too unsure to count as a result. A polar vibration, at 11i cm⁻¹, is too near zero to tell whether the crystal would distort, since for such a vibration a real frequency under 20 cm⁻¹ can't be told from an imaginary one. From the electrons and the real vibrations alone, the static permittivity would be 26.8 along a, 12.8 along b and 36.0 along c, with a mean of 25.2. That leaves out a polar vibration that came out imaginary or at zero, so a real crystal's value may be far higher for a field along that vibration's dipole.", "The lowest optical vibration's kinetic energy is 56% Ag, 28% Y and 11% S, and the highest one's 98% O.", "The structure's symmetry forbids piezoelectricity."]}, "run_times": {"this_property": ["r²SCAN DFPT Γ-point phonons, permittivity and Born charges with their ground state (16 atoms, 75 k-points, further k-points of its own for the field's response): 1.7 min on 16 vCPUs (Intel Xeon).", "r²SCAN DFPT Γ-point phonons with their ground state (16 atoms, 192 k-points): 2.8 min on 16 vCPUs (Intel Xeon).", "Together these used 71 vCPU-minutes."]}}